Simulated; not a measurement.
{"fragment": "CH3C(O)CHCCH", "formula": "C5H5O", "face": "ScSi(010)", "about": "Part of a network of reactions for the thermal atomic layer deposition of ScSi on itself. The slab was cut from the crystal at rev-vdW-DF2's lattice (a = 3.975, b = 9.870, c = 3.658 Å), and is 7.6 Å thick, with its lowest 50% of atoms held and Sc and Si outermost. In rev-vdW-DF2 it had the lowest surface energy of 26 endings of 9 low-index faces that aren't polar, each in its smallest cell, at chemical potentials midway between those of the film's equilibria with its two neighbouring solids. In rev-vdW-DF2's tests of this slab with Cl, CO and an adatom, a finer k-mesh than the energies' moved an energy of adsorption by up to 0.01 eV (0.6%), a wider cell (where the site was the same) by 0.007 eV (0.3%), and more held layers by 0.02 eV (1.1%), where the percentages are of those energies' mean size. Its low work function can bring the program's warning of density in the vacuum, but 7.5 Å more vacuum moved the energies of HN(CH₃)₂, CH₃ and Br by at most 0.001 eV (0.1% of their binding).", "method": "Plane-wave PAW DFT. rev-vdW-DF2 made the structures and vibrations, from starts that learned potentials proposed, and r²SCAN+rVV10, optB88-vdW and RPBE are single points on those structures. optB88-vdW is close kin to rev-vdW-DF2, so their agreement shows little, and RPBE has no dispersion, so it binds large fragments too weakly. A star marks what is adsorbed. Each fragment is alone in its cell on a clean face, where a film that grows is crowded and rough. Energies are electronic, with no zero-point energy unless they say so. The slab is Sc32Si32, with its lowest 32 atoms held, in a cell of 1.16 nm² by 25 Å, with a dipole correction. Its k-mesh is 2×2 shifted for structures and 3×3 for energies, which are extrapolated from a Gaussian smearing of 0.2 eV. Each energy had a search for lower electronic states. rev-vdW-DF2's also tested for a magnet, and the other methods have spin only where it found one. Free molecules and solids were relaxed in rev-vdW-DF2 too, in cells and meshes of their own, and each method has one cutoff for them and the slab. Atoms count as bonded within 1.22 times the sum of their covalent radii plus 0.1 Å, and hollows of different stacking aren't told apart. Wavenumbers are with the slab held still, so by the reduced mass the stretch of a bond to one of its atoms is too low, by up to about half where that atom is much the lighter.", "search": "The learned potential PET-MAD relaxed 112 starts, which were made by docking it at random sites. It then tried 96 changes to the lowest. Another learned potential relaxed 144 more starts. DFT relaxed 5 of the proposed structures.", "known_errors": ["Against 9 binding energies of H, O and small molecules on Ru, Rh and Ir, derived from measurements, the mean absolute error was 0.33 eV (29% of the mean size) in rev-vdW-DF2, 0.49 (43%) in r²SCAN+rVV10, 0.33 (29%) in optB88-vdW and 0.29 (25%) in RPBE. In rev-vdW-DF2, all of them were too strong. RPBE's error is mostly that of NH₃ and two alkanes, which it binds too weakly or not at all. In rev-vdW-DF2, 7 differences between them of over 0.2 eV (0.61 on average) were 25% off, and 100% had the right sign. So rev-vdW-DF2 missed our pass mark (0.2 eV and 25%, with differences under 50% off and 85% right in sign). Trends between faces are barely tested. No measured case had a halogen, a precursor or a large ligand, or was on Mo or a compound.", "A random 75 early fragments were searched again, about three times as hard and from another seed. In rev-vdW-DF2 that found a state over 0.1 eV lower (3% of a mean formation energy) in 6 of them, by at most 0.8 eV. The larger ones among them had had about 50 to 65 starts on PET-MAD, where later ones have 112."], "first_starts_that_became_something_else_on_PET-MAD": {"CH3C(O)CHCHC*": 1, "cyclo[C(CH3)(O)CHCCH]*": 1, "CH3CCHCCH* + O*": 1}, "formation_energy_eV": {"reaction": "5 CH4(g) + H2O(g) → CH3C(O)CHCCH* + 8.5 H2(g)", "rev-vdW-DF2": 3.93, "r²SCAN+rVV10": 4.57, "optB88-vdW": 3.7, "RPBE": 5.69, "range": "1.99 eV, 44% of their mean size (0.87 eV without RPBE)", "signs": "agree"}, "in_rev-vdW-DF2": {"bonded": "C to 2 Sc; C to 1 Sc and 1 Si; C to 1 Sc; O to 1 Sc", "bonds_to_the_slab_Å": {"C1–Sc(s)": [2.29, 2.29], "C3–Si(s)": [1.94], "C3–Sc(s)": [2.54], "C4–Sc(s)": [2.5], "O11–Sc(s)": [2.0]}, "own_bonds_Å": {"C1–C3": 1.4, "C3–C4": 1.49, "C4–C6": 1.39, "C6–C7": 1.5, "C6–O11": 1.31}, "bader_charge_e": -2.23, "bader_charges_e": {"C1": -0.64, "C3": -0.86, "C4": -0.23, "C6": 0.67, "C7": 0.02, "O11": -1.22}, "work_function_eV": {"clean": 2.93, "with_it": 3.2}, "d_band_centre_of_the_bonded_atoms_when_clean_eV": 1.38, "largest_move_of_a_slab_atom_Å": 0.27, "wavenumbers_cm-1": "79 100 123 144 174 260 277 305 377 397 448 498 590 597 663 702 901 950 995 1008 1049 1158 1243 1333 1354 1412 1416 1500 2923 2929 2986 2995 3032", "poses_and_their_eV_above_it_on_the_structures_mesh": [["C to 2 Sc; C to 1 Sc and 1 Si; C to 1 Sc; O to 1 Sc", 0.0], ["C to 2 Sc and 1 Si (×2); O to 1 Sc", 0.11], ["C to 2 Sc and 1 Si (×2); C to 1 Sc; O to 1 Sc", 0.13], ["C to 2 Sc and 1 Si (×2); O to 2 Sc", 0.18], ["C to 2 Sc and 1 Si (×2); C to 1 Sc; O to 2 Sc", 0.25]], "structure_Å": "C1 0.00 0.00 1.64; H2 -0.24 0.06 2.72; C3 0.82 -1.06 1.22; C4 1.35 -2.13 2.11; H5 0.62 -2.65 2.73; C6 2.67 -2.18 2.52; C7 3.15 -3.17 3.55; H8 3.57 -2.62 4.41; H9 2.34 -3.83 3.89; H10 3.96 -3.78 3.12; O11 3.58 -1.36 2.06; Sc(s) -1.44 -0.86 0.08; Sc(s) 0.81 1.57 0.18; Si(s) 1.20 -0.99 -0.68; Sc(s) 1.36 -3.60 0.09; Sc(s) 3.90 -0.94 0.13"}, "run_times": ["a search for a fragment's poses with the learned potential PET-MAD (75 atoms): 494 s on 16 vCPUs (AMD EPYC).", "relaxations with a learned potential, and not DFT (75 atoms): 23 s on one shared H100.", "rev-vdW-DF2 relaxation of a slab, 6 runs (64 to 75 atoms): 66 to 301 s each on 16 vCPUs (AMD EPYC, Intel Xeon).", "rev-vdW-DF2 single point on a slab, with a search for lower electronic states, 3 runs (64 to 75 atoms): 26 to 494 s each on 16 vCPUs (AMD EPYC, Intel Xeon).", "r²SCAN+rVV10 single point on a slab, with a search for lower electronic states, 2 runs (64 to 75 atoms): 99 to 141 s each on 16 vCPUs (AMD EPYC).", "optB88-vdW single point on a slab, with a search for lower electronic states, 2 runs (64 to 75 atoms): 34 to 187 s each on 16 vCPUs (AMD EPYC, Intel Xeon).", "RPBE single point on a slab, with a search for lower electronic states, 2 runs (64 to 75 atoms): 38 to 48 s each on 16 vCPUs (AMD EPYC, Intel Xeon).", "rev-vdW-DF2 force constants of an adsorbate by finite differences in the DFT code, 2 runs (75 atoms): 818 to 1,138 s each on 16 vCPUs (Intel Xeon)."]}